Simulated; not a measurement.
{"formula": "Ca2MnPtO6", "space_group": "C2/m", "property": "effective masses", "method": {"name": "r²SCAN+U without spin–orbit coupling or phonons, as the bare bands' conductivity masses, averaged over each edge's carriers at 300 K", "program": "The DFT code and BoltzTraP2 26.3.1", "known_error": "We have no test on magnets, whose masses depend strongly on the functional and the U."}, "notes": ["A carrier's mass is the harmonic mean over directions.", "The distance to the next band is the least at one k-point, among the states within 0.1 eV of the edge.", "The masses are averaged over magnetic domains.", "Spin–orbit coupling on its heavy atoms can change the masses markedly.", "The moments are held in their order, which a real crystal may have lost at 300 K. Another order, even of nearly the same energy, can halve or double a heavy mass.", "These masses can depend strongly on the U, and with the same U two codes differed by a quarter in one of our tests. Real carriers in such a crystal may hop as small polarons, which are left out.", "The remaining notes are on the crystal's structure and ground state.", "In our tests on oxides, the gap in r²SCAN with a U missed measured ones by 0.5 eV on average, and was about as often too wide as too narrow.", "r²SCAN+U can choose the wrong magnetic order, or give one to a crystal that really has none."], "caution": "Some of these results are doubtful; see the notes after them.", "structure": {"cell": {"a": 9.286, "b": 5.345, "c": 5.46, "beta": 125.33}, "sites": [["Ca", "4i", 0.2506, 0, 0.7642], ["Mn", "2a", 0, 0, 0], ["Pt", "2d", 0, 0.5, 0.5], ["O", "4i", 0.2419, 0, 0.3399], ["O", "8j", 0.0576, 0.2462, 0.8159]], "relaxed_in": "r²SCAN+U (U = 1.7 eV on Mn)", "starting_structure": "a calculated one from the Alexandria database"}, "values": {"electron_mass_mₑ": 1.3, "electron_masses_by_direction_mₑ": {"at 14° from c": 1.1, "along b": 1.2, "at 14° from the normal to the bc plane": 1.6}, "electron_density_of_states_mass_mₑ": 3.0, "effective_density_of_conduction_states_at_300_K_per_cm3": 1.3e+20, "distance_to_the_next_conduction_band_of_its_spin_eV": 0.04, "hole_mass_mₑ": 2.6, "hole_masses_by_direction_mₑ": {"along b": 1.7, "at 4° from c": 2.5, "at 4° from the normal to the bc plane": 5.8}, "hole_density_of_states_mass_mₑ": 5.7, "effective_density_of_valence_states_at_300_K_per_cm3": 3.4e+20, "distance_to_the_next_valence_band_of_its_spin_eV": 0.03}, "ground_state": {"method": "r²SCAN+U", "program": "dft", "energy_above_hull_meV_per_atom": 69, "magnetic_order": "antiferromagnetic", "kind_of_order_is_decided_in_this_method": false}, "notes_on_the_results": {"notes": ["The gap of these bands, 0.58 eV, is well under HSE06's, 1.53, but HSE06 can overstate the gaps of such compounds, so either may be the nearer.", "The real crystal may be a metal, without these band edges.", "The magnetic cell is twice as large as the crystal's primitive cell. That folds the bands, so the next band can be the same one, brought from another wavevector.", "The remaining notes are on the crystal's structure and ground state.", "The magnetic order is undecided, since the lowest states are too close to rank with confidence.", "The gap depends on the order: in r²SCAN+U and on the same k-points, another state, with a net moment of 3.0 μB per formula unit, has a gap that is 0.17 eV narrower."]}, "run_times": {"this_property": ["r²SCAN+U single point with band energies, 5 runs (20 atoms, 192 k-points, spin-polarised): from 37 s (bands at 122 k-points) to 57 s (bands at 320 k-points) on 16 vCPUs (AMD EPYC), summing to 4.0 min.", "BoltzTraP2, band interpolation and Boltzmann transport (20 atoms, 12 bands, 646 irreducible k-points): 16 s on 4 vCPUs (AMD EPYC).", "Together these used 64 vCPU-minutes."]}}